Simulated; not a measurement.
{"material": "amorphous In₅₁Sn₂₉Zn₁₂Ge₈ oxide", "nominal_atomic_percent": {"Ge": 3.05, "In": 19.43, "O": 61.9, "Sn": 11.05, "Zn": 4.57}, "how_its_cells_were_made": "The learned potential PET-MAD-S 1.6 cooled 6 melts of about 100 atoms (starting temperature 3300 to 4000 K) at 73 to 88 K/ps, with its pressure corrected to DFT's, to 45% of their starting temperature, and then to 300 K in a few ps. VASP, in r²SCAN+rVV10 without spin, then relaxed each glass's atoms and volume at 0 K. Springs kept the hot anions from pairing. So fast a quench leaves more disorder than a real glass has, and the composition may really crystallise or unmix.", "cells": 6, "density": {"method": "The volume that VASP's r²SCAN+rVV10 gave after the learned potential's quench.", "known_error": "It was 4% from the measured density (root mean square) in 45 oxide glasses and dense films.", "g_per_cm3": 6.49}, "thermal_conductivity": {"method": "Calculated by the harmonic theory of Allen and Feldman, in r²SCAN+rVV10 without spin, by our plane-wave PAW DFT code. That relaxed each cell's atoms again at its volume, to 0.003 eV/Å, and found its force constants by perturbation theory, at 500 eV and Γ. They were interpolated to 4×4×4 wavevectors, with the long-ranged forces of the Born charges. A mode's diffusivity sums its couplings to the others by the heat flux, and we gave that sum's delta function a Gaussian's standard deviation of 1 to 1.1 meV, which is four spacings of the lower half of the modes. The modes have Bose–Einstein statistics, and the structure is frozen at every temperature. Anharmonicity, the long free paths of sound waves, any electrons' heat and a film's interfaces are left out.", "known_error": "It usually reads low, and it failed its check on films. For about 55 bulk oxide glasses at room temperature, it gave a median 0.8 of the measured value, and 0.65 to 1.1 for eight in ten. About a quarter of those were measured as diffusivities, which we multiplied by our own heat capacities. For 19 oxide and nitride films the median was 0.8 too, but that range was 0.5 to 1.6, and it predicted the changes between one laboratory's films no better than assuming none. In–Zn and In–Ga–Zn oxides read 0.45 to 0.75, and no oxide of Hf or Zr could be checked. Other temperatures are nearly unchecked, and the cold values can be much lower still, as Si₃N₄'s was at 100 K.", "numerical_tests": "In tests on three to fourteen oxide cells each, other k-points, a higher cutoff or HSE06 moved the value at 300 K by under 2%. Twice the atoms moved Al₂O₃'s by 2%, and SiO₂'s by −1 ± 8%. VASP's force constants, with our own sum, agreed within 3% in two cells.", "at_300_k_w_per_m_k": 0.766, "its_standard_error_over_the_cells": 0.009, "by_cell_at_300_k_w_per_m_k": {"1": 0.8, "2": 0.767, "3": 0.783, "4": 0.738, "5": 0.745, "6": 0.764}, "thermal_diffusivity_at_300_k_mm2_per_s": 0.308, "by_temperature_w_per_m_k": {"100 K": 0.432, "150 K": 0.567, "200 K": 0.659, "250 K": 0.722, "300 K": 0.766, "400 K": 0.819, "500 K": 0.848, "600 K": 0.865}}, "minimum_thermal_conductivity": {"method": "Cahill and Pohl's formula, for comparison, with the speeds of sound from Voigt's averages of VASP's r²SCAN+rVV10 elastic constants. For those a learned potential proposed how the ions follow a strain.", "known_error": "For about 75 oxides and nitrides, the value at 300 K was a median 1.0 times the measured one, and 0.7 to 1.6 for eight in ten. Such cells' Young's moduli average about a fifth under the measured ones, so the speeds are probably a tenth low.", "longitudinal_and_transverse_speeds_km_per_s": [5.09, 2.54], "at_300_k_w_per_m_k": 0.92, "at_high_temperature_w_per_m_k": 1.0}, "thermodynamics": {"method": "Our harmonic sums over the same r²SCAN+rVV10 modes of our DFT code, at constant volume.", "known_error": "They weren't checked against measurements. They leave out anharmonicity, expansion, the glass transition and the configurational entropy.", "heat_capacity_j_per_g_k": {"100 K": 0.17, "150 K": 0.247, "200 K": 0.307, "250 K": 0.351, "300 K": 0.383, "400 K": 0.423, "500 K": 0.445, "600 K": 0.459}, "vibrational_entropy_at_300_k_j_per_k_and_mole_of_atoms": 21.3, "zero_point_energy_mev_per_atom": 64.2}, "vibrations": {"method": "Our sums over the same harmonic r²SCAN+rVV10 modes and Allen–Feldman diffusivities of our DFT code, with the cells pooled. A participation ratio is 1 where all atoms share a mode's energy equally.", "known_error": "They weren't checked against measurements. In four cells of various glasses, VASP's wavenumbers agreed within about 5 cm⁻¹ (root mean square). So small a cell describes the lowest band poorly, and overstates a localised mode's participation ratio.", "columns": ["per cent of the modes", "their mean diffusivity in mm²/s", "per cent of the conductivity at 300 K", "their mean participation ratio at Γ", "per cent of the infrared intensity at Γ, by the Born charges of every cell"], "by_wavenumber_per_cm": {"0 to 50": [1.8, 0.848, 6.2, 0.16, 0.2], "50 to 100": [9.1, 0.46, 17.3, 0.27, 1.3], "100 to 150": [11.3, 0.414, 19.0, 0.32, 2.3], "150 to 200": [9.7, 0.381, 14.7, 0.37, 4.1], "200 to 250": [9.2, 0.288, 10.1, 0.39, 5.8], "250 to 300": [7.5, 0.213, 5.8, 0.35, 7.0], "300 to 350": [6.3, 0.179, 3.9, 0.28, 9.3], "350 to 400": [6.1, 0.204, 4.0, 0.26, 13.5], "400 to 450": [6.5, 0.243, 4.7, 0.27, 15.1], "450 to 500": [6.3, 0.254, 4.4, 0.27, 11.5], "500 to 550": [6.2, 0.248, 3.9, 0.26, 8.8], "550 to 600": [5.4, 0.214, 2.7, 0.22, 6.1], "600 to 650": [5.0, 0.172, 1.8, 0.17, 5.2], "650 to 700": [4.1, 0.132, 1.0, 0.12, 3.8], "700 to 750": [2.7, 0.091, 0.4, 0.09, 2.9], "750 to 800": [1.7, 0.051, 0.1, 0.05, 1.9], "800 to 850": [0.8, 0.021, 0.0, 0.03, 0.8], "850 to 900": [0.3, 0.009, 0.0, 0.02, 0.4]}}, "dielectric_response": {"method": "Perturbation theory in r²SCAN+rVV10 by our DFT code, on a shifted 2×2×2 mesh, with the ions' part from the harmonic modes at Γ. One soft mode can dominate that part in a cell, so these are medians over every cell.", "known_error": "These weren't themselves checked against measurements. In 356 oxide cells both constants were a median 2% above those of a method in VASP, whose static constant erred by about 25% against measured oxides. That one was 1.6 to 1.8 times too high for five of nine films with much La or Zr, and only 0.4 to 0.6 of the four highest measured constants, those of Nb₂O₅, SrTa₂O₆, LaLuO₃ and a bismuth borate.", "electronic_dielectric_constant": 4.27, "static_dielectric_constant": 14.8, "mean_born_charges_e": {"Ge": 3.5, "In": 3.3, "O": -2.09, "Sn": 4.02, "Zn": 2.2}}, "run_times": ["r²SCAN+rVV10 relaxation, perturbation theory with a field and Allen–Feldman sums in our DFT code, 6 runs (97 to 102 atoms): 655 to 781 s each on 16 vCPUs (AMD EPYC, Intel Xeon)."]}